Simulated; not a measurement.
{"formula": "ZrAsS", "space_group": "Immm", "property": "Bader charges", "method": {"name": "r²SCAN, with Bader's analysis of the density", "program": "our DFT code", "known_error": "In our tests on over 100 crystals, our DFT code's and VASP's mean charges of an element differed by 0.01 e in the median, and by about 0.3 e at most, in perchlorates, where our DFT code's match a calculation with all the electrons."}, "notes": ["A Bader charge is not an oxidation state: in a salt it's usually smaller, and in an alloy it also counts how the atoms share the space.", "Our own script averages the atoms' charges, and gives any maximum of the density on a bond between two like atoms of a non-metal or metalloid to those atoms.", "Electrons between the atoms, as in an electride, count as an atom's unless the density has a maximum there."], "values": {"mean_charges_e": {"Zr": 1.94, "As": -0.8, "S": -1.14}, "mean_basin_volumes_Å3": {"Zr": 13.0, "As": 22.9, "S": 22.2}}, "structure": {"cell": {"a": 3.646, "b": 5.111, "c": 12.468}, "sites": [["Zr", "4i", 0, 0, 0.3612], ["As", "4g", 0, 0.2367, 0], ["S", "4j", 0.5, 0, 0.2124]], "relaxed_in": "r²SCAN", "starting_structure": "a calculated one, made by putting other elements into a structure from the Materials Project or the Crystallography Open Database and relaxing it with the learned potential PET-OMat"}, "ground_state": {"method": "r²SCAN", "program": "our DFT code", "energy_above_hull_meV_per_atom": 0, "magnetic_order": "none"}, "run_times": {"this_property": ["Our DFT code, r²SCAN single point with Bader charges (6 atoms, 800 k-points): 24 s on 4 vCPUs (AMD EPYC)."]}}